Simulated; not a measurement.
{"formula": "Fe3Ge", "space_group": "P6_3/mmc", "property": "surface energy and work function", "of": {"face": "(0 0 0 1)", "termination": "Fe3Ge, with Fe3Ge at 2.12 Å beneath it as cut"}, "method": {"name": "r²SCAN on a slab", "program": "dft", "known_error": "In our r²SCAN tests on four faces of Fe and Ni, work functions were 0.25 to 1.0 eV too low, and Fe's mean surface energy matched measurement; other magnets' are untested."}, "notes": ["The slab was started in the crystal's magnetic order, and no other was tried at the face.", "The surface stress is rough: in our test on one face of a metal, it went from 0.8 to 1.9 N/m with the mesh and the thickness.", "The moments are sizes, for each element's outermost atoms, however deep those lie. Each is within a sphere whose radius is about 0.4 of its atom's shortest bond, so a change in that bond at the face changes the value by that alone.", "The cut breaks 25.9 Fe–Fe (2.56 Å) and 25.9 Fe–Ge (2.62 Å) bonds per nm², for the two new faces together.", "The slab is bare and stoichiometric. A learned potential (PET-OMat) chose its cut and starting positions, from which r²SCAN relaxed it. A reconstruction may have been missed, and no other thickness was tried.", "The remaining notes are on the crystal's structure and ground state.", "A real form can lie above another if it is made at high pressure or temperature. DFT can also misrank two forms, as r²SCAN puts rutile above anatase, and hcp Co above bcc.", "r²SCAN puts the magnetic metals Cr, Fe and Co too low in energy beside many of their compounds, so one that has been made can seem unstable, most of all where that element is among its competing phases.", "r²SCAN can give a metal moments that are too large, or that the real one lacks, and can choose the wrong order."], "structure": {"cell": {"a": 5.175, "c": 4.231}, "sites": [["Fe", "6h", 0.8392, 0.6784, 0.25], ["Ge", "2c", "1/3", "2/3", 0.25]], "relaxed_in": "r²SCAN", "starting_structure": "a measured one from the Crystallography Open Database", "slab": {"atoms": 24, "thickness_A": 12.7, "surface_cell": {"a": 5.17, "b": 5.17, "gamma": 120.0}}}, "values": {"surface_energy_J_per_m2": 1.64, "work_function_eV": 4.7, "tensile_surface_stress_averaged_over_directions_N_per_m": 2.9, "outer_atoms_move_out_from_slab_middle_A": {"Fe": -0.06, "Ge": 0.23}, "moment_within_spheres_of_topmost_atoms_μB": {"Fe": 2.89}, "their_moment_within_spheres_in_the_crystal_μB": {"Fe": 2.67}}, "ground_state": {"method": "r²SCAN", "program": "dft", "energy_above_hull_meV_per_atom": 37, "magnetic_order": "ferromagnetic"}, "notes_on_the_results": {"notes": ["The remaining notes are on the crystal's structure and ground state.", "The crystal lies 37 meV per atom above another structure of this formula, one from the Materials Project in space group Pm-3m."]}, "run_times": {"this_property": ["The learned potential PET-OMat, first guess at the structure, which DFT may not use (8 atoms): 7 s on 4 vCPUs (AMD EPYC).", "The learned potential PET-OMat, screening and relaxations of candidate slabs, 3 runs (at most 96 atoms): from 19 s (1 face) to 77 s (12 faces) on 16 vCPUs (AMD EPYC), summing to 2.1 min.", "r²SCAN relaxation in a fixed cell, 3 runs (spin-polarised, cell with vacuum): from 18 s (24 atoms, 49 k-points, 4 steps) to 91 s (32 atoms, 49 k-points, 5 steps) on 16 vCPUs (AMD EPYC), summing to 2.5 min.", "r²SCAN single point, 6 runs (spin-polarised): from 9 s (8 atoms, 1,936 k-points) to 93 s (32 atoms, 121 k-points, cell with vacuum) on 16 vCPUs (AMD EPYC), summing to 4.2 min.", "Together these used 2.4 vCPU-hours.", "These runs were for 3 cuts of its faces together."]}}